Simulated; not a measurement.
{"formula": "TbAl4", "space_group": "Imma", "property": "surface energy and work function", "of": {"face": "(0 1 1)", "termination": "half a plane of Al, with Al at 0.78 Å and Al at 0.92 Å beneath it as cut"}, "method": {"name": "r²SCAN on a slab", "program": "our DFT code", "known_error": "In our r²SCAN tests, work functions were 0.2 eV too low on average and up to 0.7 (37 faces of 16 crystals), and five elements' mean surface energies within 21% of measurement; compounds' are untested."}, "notes": ["The surface stress is rough: in our test on one face of a metal, it went from 0.8 to 1.9 N/m with the mesh and the thickness.", "The cut leaves half of one plane on each side, and a face that ends in a whole plane can have very different values.", "The cut breaks 36.2 Al–Al (2.67 to 3.13 Å) and 12.1 Tb–Al (3.11 to 3.13 Å) bonds per nm², for the two new faces together.", "The slab is bare and stoichiometric. A learned potential (PET-OMat) chose its cut and starting positions, from which r²SCAN relaxed it. A reconstruction may have been missed, and no other thickness was tried.", "The remaining notes are on the crystal's structure and ground state.", "Tb is calculated as trivalent, with its 4f electrons held in the core, so their moment and levels are left out. Its PAW file is pslibrary's, regenerated with an added f projector that was set by agreement with VASP."], "structure": {"cell": {"a": 4.405, "b": 6.258, "c": 13.672}, "sites": [["Tb", "4e", 0, 0.25, 0.3875], ["Al", "4a", 0, 0, 0], ["Al", "4e", 0, 0.25, 0.6134], ["Al", "8h", 0, 0.0366, 0.8019]], "relaxed_in": "r²SCAN", "starting_structure": "a calculated one from the Materials Project", "slab": {"atoms": 60, "thickness_A": 17.1, "surface_cell": {"a": 7.83, "b": 8.81, "gamma": 106.3}}}, "values": {"surface_energy_J_per_m2": 1.19, "work_function_eV": 4.33, "tensile_surface_stress_averaged_over_directions_N_per_m": 1.9, "outer_atoms_move_out_from_slab_middle_A": {"Al": -0.41}}, "ground_state": {"method": "r²SCAN", "program": "our DFT code", "energy_above_hull_meV_per_atom": 13, "magnetic_order_without_4f_moments": "none"}, "notes_on_the_results": {"notes": ["Another cut of this face gives 1.32 J/m², as the mean of its two sides.", "Another cut of this face gives 1.3 J/m²."]}, "run_times": {"this_property": ["The learned potential PET-OMat, first guess at the structure, which DFT may not use (10 atoms): 10 s on 4 vCPUs (Intel Xeon).", "The learned potential PET-OMat, screening and relaxations of candidate slabs, 4 runs (at most 112 atoms): from 38 s (1 face) to 2.9 min (14 faces) on 16 vCPUs, summing to 5.2 min.", "Our DFT code, r²SCAN relaxation in a fixed cell (50 atoms, 18 k-points, cell with vacuum, 5 steps): 5 s on one H100 GPU.", "Our DFT code, r²SCAN relaxation in a fixed cell, 5 runs (cell with vacuum): from 10 s (20 atoms, 54 k-points, 4 steps) to 43 s (60 atoms, 25 k-points, 5 steps) on 16 vCPUs (AMD EPYC), summing to 2.5 min.", "Our DFT code, r²SCAN single point, 4 runs: from 59 s (10 atoms, 1,080 k-points) to 2.4 min (20 atoms, 630 k-points) on 4 vCPUs, summing to 7.1 min.", "Our DFT code, r²SCAN single point, 8 runs: from 15 s (20 atoms, 117 k-points, cell with vacuum) to 1.9 min (60 atoms, 49 k-points, cell with vacuum) on 16 vCPUs, summing to 6.2 min.", "Together these used 4.2 vCPU-hours and 5 s of an H100.", "These runs were for 6 cuts of its faces together."]}}